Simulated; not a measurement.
{"formula": "BaCo2(P2O7)2", "space_group": "P-1", "property": "vacancy", "of": {"defect": "O vacancy", "site": ["O", "2i", 0.4361, 0.0222, 0.2176], "charge": 0}, "method": {"name": "r²SCAN+U (U = 2.3 eV on Co) supercell, relaxed in a fixed cell", "program": "dft", "known_error": ""}, "notes": ["It is in an antiferromagnetic supercell of 126 atoms that repeats every 12.2 Å.", "With a U, the energy of elemental O has a shift that is fitted to measured formation enthalpies.", "Only the neutral defect was calculated, though in a crystal with a gap a charged one may cost less.", "An element's sites are numbered in the order in which the structure lists them.", "The remaining notes are on the crystal's structure and ground state.", "In our tests on oxides, the gap in r²SCAN with a U missed measured ones by 0.5 eV on average, and was about as often too wide as too narrow.", "r²SCAN+U can choose the wrong magnetic order, or give one to a crystal that really has none."], "caution": "Some of these results are doubtful; see the notes after them.", "values": {"formation_energy_with_its_atom_put_in_its_element_eV": 1.52, "element_as": "O₂'s fitted energy", "change_of_net_moment_muB": 0.0}, "structure": {"cell": {"a": 6.124, "b": 6.25, "c": 7.849, "alpha": 96.1, "beta": 102.14, "gamma": 105.28}, "sites": [["Ba", "1a", 0, 0, 0], ["Co", "2i", 0.379, 0.6907, 0.2278], ["P", "2i", 0.1824, 0.4655, 0.8083], ["P", "2i", 0.4841, 0.2468, 0.3349], ["O", "2i", 0.0659, 0.6843, 0.2652], ["O", "2i", 0.2141, 0.6436, 0.9671], ["O", "2i", 0.2565, 0.5991, 0.6564], ["O", "2i", 0.3113, 0.3624, 0.2421], ["O", "2i", 0.3369, 0.3107, 0.8478], ["O", "2i", 0.4361, 0.0222, 0.2176], ["O", "2i", 0.475, 0.232, 0.5234]], "relaxed_in": "r²SCAN+U (U = 2.3 eV on Co)", "starting_structure": "a guess, made by putting other elements into another crystal's structure, and relaxing or resizing it with learned potentials"}, "ground_state": {"method": "r²SCAN+U", "program": "dft", "energy_above_hull_meV_per_atom": 13, "magnetic_order": "antiferromagnetic", "kind_of_order_is_decided_in_this_method": false}, "notes_on_the_results": {"notes": ["Of the sites that DFT relaxed, the cheapest is O6.", "Relaxing moves the nearest atom, P, by 0.98 Å outwards. The distances that shorten by 0.4 Å or more, to under 3.6 Å, are 1 O–P from 3.25 to 1.66 Å, 1 P–P from 3.81 to 2.82 Å, 1 O–P from 3.88 to 3.11 Å, 1 O–P from 3.67 to 3.13 Å, 1 O–O from 3.14 to 2.51 Å and 1 O–O from 3.35 to 2.59 Å. One further O atom moves by 0.7 Å.", "The crystal's gap in r²SCAN+U is 1.61 eV, and the vacancy leaves 6.0 electrons in it, about 0.6 eV above the valence band (from 0.3 to 0.9 eV in this cell).", "Taken as a simple anion's, the vacancy frees two electrons. A U can hold them on single atoms, so relaxations were started with them on chosen atoms, and with none chosen. In the lowest, they go mainly to 1 Co at 2.0 Å and 1 Co at 4.3 Å from the empty site. The moment within those atoms' spheres is 2.6 μB, against 3.1 in the crystal. Every start ended in that state. Other placements may be lower.", "A learned potential (PET-OMat) gave DFT its first guesses, and found no other low minimum by pushing the atoms around this vacancy. Also relaxed: O2, 0.60 eV higher (its largest move is O's 2.53 Å, its shortest new contact is O–P at 1.68 Å and its highest filled level lies about 1.0 eV above the valence band); O1, whose vacancy moves to a neighbouring O5 site, 0.75 eV higher; O4, 0.92 eV higher (its largest move is O's 1.09 Å, its shortest new contact is O–P at 1.69 Å and its highest filled level lies about 1.0 eV above the valence band). Further sites were relaxed only with that potential, which puts O7 and O3 higher, though it can misrank them.", "The crystal lies above a mixture that has elemental O, so O's chemical potential in it may be above the element's, which would raise the energy by as much."]}, "run_times": {"this_property": ["The learned potential PET-OMat, relaxations of a supercell with a vacancy (125 atoms, 7 defect positions): 4.3 min on 16 vCPUs (Intel Xeon).", "r²SCAN+U relaxation in a fixed cell, 13 runs (8 k-points, spin-polarised): from 6.7 min (125 atoms, 9 steps) to 20 min (125 atoms, 15 steps) on 16 vCPUs (AMD EPYC), summing to 3.0 h.", "r²SCAN+U single point, 3 runs (spin-polarised): from 30 s (42 atoms, 24 k-points) to 3.5 min (125 atoms, 12 k-points) on 16 vCPUs (AMD EPYC), summing to 4.6 min.", "Together these used 51 vCPU-hours.", "Its runs, timed or not, include those on the perfect crystal, but not any shared ones behind its element's energy."]}}